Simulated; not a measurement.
{"formula": "ErPdP", "space_group": "Pnma", "property": "orbital make-up of the electronic states", "method": {"name": "r²SCAN, with Löwdin's projections of the states", "program": "our DFT code", "known_error": "In our tests on 61 crystals, our DFT code and VASP agreed within 0.05 eV on a centre and 1 point on a share nine times in ten, but another choice of orbitals often changes a share by 10 to 60% of itself, and typically moves a centre by 0.1 eV, or by 0.3 for an early metal's d and 0.7 for a metal's p."}, "notes": ["Our DFT code projects the states on free atoms' orbitals, made orthogonal by Löwdin's method, and our own script averages over energy, so counts and shares are approximate.", "A shell's centre is the mean energy of the middle 80% of its filled states, over all its element's atoms, and its marks are the means around their 10% and 90% points. Its count includes its share of the bonds, so a formally empty shell has one too.", "Energies are from the Fermi level, and states are counted down to −12 eV, or −17 for Er 5d and P 3p. A shell may have gaps between its marks, so its centre is a mean and needn't be a level. Weight in a distant band can pull a mark far out, and the centre too.", "Densities of states are of both spins, and are converged to about 5%, except beside narrow peaks and in dips. Those at the Fermi level are averaged over about 0.1 eV, so beside a steep edge they take in its tail.", "The rest of the states lies in shells that aren't named, such as most elements' outer s, or in no orbital, as between the atoms. Most metals' empty p shells aren't projected on, so their neighbours' counts and shares take in part of that weight.", "The d shell of Er is wide enough to take in part of the neighbours' states, so its weight in the filled states and at the Fermi level can be too high.", "The remaining notes are on the crystal's structure and ground state.", "Er is calculated as trivalent, with its 4f electrons held in the core, so their moment and levels are left out. Its PAW file is pslibrary's, regenerated with an added f projector that was set by agreement with VASP."], "caution": "The crystal's structure or ground state is in some doubt; see the notes after the results.", "structure": {"cell": {"a": 6.867, "b": 3.965, "c": 7.685}, "sites": [["Er", "4c", 0.032, 0.25, 0.1887], ["Pd", "4c", 0.1484, 0.25, 0.5616], ["P", "4c", 0.2475, 0.25, 0.8773]], "relaxed_in": "r²SCAN", "starting_structure": "a calculated one from the Materials Project"}, "values": {"filled_shells": {"Er 5d": {"electrons_per_atom": 2.2, "centre_eV": null, "lower_mark_eV": null, "upper_mark_eV": -1.2}, "Pd 4d": {"electrons_per_atom": 9.3, "centre_eV": -3.83, "lower_mark_eV": -5.6, "upper_mark_eV": -1.9}, "P 3p": {"electrons_per_atom": 3.8, "centre_eV": -4.15, "lower_mark_eV": -6.2, "upper_mark_eV": -1.4}}, "states_at_the_fermi_level_per_eV_per_atom": 0.022, "mean_states_per_eV_per_atom_in_ranges_from_the_fermi_level": {"−1.5 to 0 eV": 0.34, "−0.3 to 0 eV": 0.022, "0 to 0.3 eV": 0.083, "0 to 1.5 eV": 0.38}, "shares_at_the_fermi_level_percent": {"Er 5d": 68, "Pd 4d": 14, "P 3p": 8, "the rest": 10}, "states_at_the_fermi_level_per_eV_per_atom_of_its_element": {"Er 5d": 0.044, "Pd 4d": 0.009, "P 3p": 0.005}}, "ground_state": {"method": "r²SCAN", "program": "our DFT code", "energy_above_hull_meV_per_atom": 0, "magnetic_order_without_4f_moments": "none"}, "notes_on_the_results": {"notes": ["Part of Er 5d lies far down, among the s bands, which pull its lower mark down to −9.3 eV, and can pull its centre too, which comes out at −3.65 eV, so neither is given as a value.", "Within 1.5 eV of the Fermi level the density of states, per eV and atom and averaged over about 0.1 eV, is highest (0.90) at −1.30 eV. Within 1.5 eV of the Fermi level it is lowest (0.013) at −0.05 eV.", "The remaining notes are on the crystal's structure and ground state.", "Learned potentials relaxed some other structures of this formula and put them higher, and DFT didn't calculate them, so one may still be lower.", "The ground state's bands, in r²SCAN, touch or overlap only slightly, and that functional can close a real gap."]}, "run_times": {"this_property": ["Our DFT code, r²SCAN single point with density of states (12 atoms, 160 k-points, 1,530-point k-mesh for the density of states): 31 s on 16 vCPUs (AMD EPYC)."]}}